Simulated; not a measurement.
{"formula": "NbSeCl3", "space_group": "P2/c", "property": "electric field gradients and quadrupole couplings", "method": {"name": "r²SCAN+rVV10", "program": "dft", "known_error": "In our tests on 74 crystals, 83 quadrupole couplings of various elements lay typically 10% from the measured ones, and within 25% four times in five, though small ones can be far off."}, "notes": ["The gradients are for atoms at rest. Vzz is the tensor's principal value of largest size. A coupling is the size of eQVzz/h, for the isotope's tabulated quadrupole moment Q (Stone, IAEA, INDC(NDS)-0833, 2021). A site's number counts its element's sites in the structure's order."], "caution": "The crystal's structure or ground state is in some doubt; see the notes after the results.", "values": {"sites": {"Nb": {"Vzz_1e21_V_per_m2": -13.6, "asymmetry": 0.23, "isotope": "93Nb", "quadrupole_coupling_size_MHz": 105, "highest_NQR_line_MHz": 17.5}, "Se": {"Vzz_1e21_V_per_m2": 39.4, "asymmetry": 0.24}, "Cl1": {"Vzz_1e21_V_per_m2": -10.4, "asymmetry": 0.74, "Vzz_axis": "at 86° to its shortest bond (to Nb)", "isotope": "35Cl", "quadrupole_coupling_size_MHz": 20.5, "highest_NQR_line_MHz": 11.1}, "Cl2": {"Vzz_1e21_V_per_m2": -10.5, "asymmetry": 0.54, "Vzz_axis": "at 89° to its shortest bond (to Nb)", "isotope": "35Cl", "quadrupole_coupling_size_MHz": 20.7, "highest_NQR_line_MHz": 10.8}, "Cl3": {"Vzz_1e21_V_per_m2": -10.2, "asymmetry": 0.68, "Vzz_axis": "at 89° to its shortest bond (to Nb)", "isotope": "35Cl", "quadrupole_coupling_size_MHz": 20.2, "highest_NQR_line_MHz": 10.9}}}, "structure": {"cell": {"a": 6.255, "b": 6.715, "c": 11.932, "beta": 98.67}, "sites": [["Nb", "4g", 0.0732, 0.145, 0.1459], ["Se", "4g", 0.1719, 0.429, 0.3016], ["Cl", "4g", 0.1563, 0.1793, 0.5446], ["Cl", "4g", 0.2508, 0.0507, 0.8046], ["Cl", "4g", 0.3612, 0.2905, 0.0673]], "relaxed_in": "r²SCAN+rVV10", "starting_structure": "a measured one from the Crystallography Open Database"}, "ground_state": {"method": "r²SCAN+rVV10", "program": "dft", "energy_above_hull_meV_per_atom": 0, "magnetic_order": "none"}, "notes_on_the_results": {"notes": ["By Löwdin's projections, Cl1's p orbital along the axis of Vzz holds 1.90 electrons, and the two across it 1.73 each on average; Cl2's p orbital along the axis of Vzz holds 1.87 electrons, and the two across it 1.71 each on average; Cl3's p orbital along the axis of Vzz holds 1.91 electrons, and the two across it 1.74 each on average. These counts move charge from anions to cations, so they compare only between sites with like neighbours, and to about 0.03 electron. In our tests an imbalance of under 0.2 electron followed the gradient poorly.", "The remaining notes are on the crystal's structure and ground state.", "At its size, the gap in r²SCAN+rVV10 is typically 20 to 40% too narrow, by our tests, and can be under half the real one."]}, "run_times": {"this_property": ["r²SCAN+rVV10 single point with electric field gradients (20 atoms, 90 k-points): 12 s on 16 vCPUs (AMD EPYC).", "r²SCAN+rVV10 single point (20 atoms, 90 k-points): 20 s on 16 vCPUs (AMD EPYC).", "Together these used 8.5 vCPU-minutes."]}}